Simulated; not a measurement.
{"material": "amorphous Sn₅₃Zn₃₀In₁₇ oxide", "nominal_atomic_percent": {"In": 6.5, "O": 61.76, "Sn": 20.27, "Zn": 11.47}, "how_its_cells_were_made": "The learned potential PET-MAD-S 1.6 cooled 6 melts of about 99 atoms (starting temperature 3300 to 4000 K) at 73 to 88 K/ps, with its pressure corrected to DFT's, to 45% of their starting temperature, and then to 300 K in a few ps. VASP, in r²SCAN+rVV10 without spin, then relaxed each glass's atoms and volume at 0 K. Springs kept the hot anions from pairing. So fast a quench leaves more disorder than a real glass has, and the composition may really crystallise or unmix.", "cell": "Number 1 of 6. One cell's values scatter about the glass's.", "atoms_in_the_cell": {"In": 6, "O": 60, "Sn": 20, "Zn": 11}, "structure": {"method": "A learned potential's quench, last relaxed in r²SCAN+rVV10 by our DFT code.", "cubic_cell_side_angstrom": 10.737, "positions_angstrom": {"In": [[6.04, 8.97, 1.4], [8.74, 5.9, 1.65], [1.74, 1.2, 5.41], [7.06, 8.31, 7.06], [4.48, 3.69, 1.49], [9.17, 0.19, 6.83]], "O": [[2.58, 0.42, 7.26], [3.06, 8.45, 7.3], [1.08, 2.09, 3.63], [10.57, 5.48, 9.0], [2.42, 3.75, 8.18], [2.41, 4.48, 1.31], [0.02, 0.29, 8.28], [5.39, 0.18, 0.39], [8.15, 9.86, 8.27], [8.67, 7.3, 8.1], [1.57, 7.21, 1.3], [9.74, 7.29, 0.46], [3.28, 1.94, 2.02], [4.55, 0.16, 4.18], [4.4, 5.42, 2.91], [0.14, 8.68, 6.57], [2.65, 7.51, 3.94], [7.0, 1.42, 5.22], [6.57, 6.75, 5.46], [1.58, 4.89, 4.28], [5.84, 2.62, 2.72], [6.93, 7.04, 1.8], [5.78, 6.78, 8.23], [10.65, 1.84, 1.32], [8.34, 1.88, 2.69], [3.0, 6.22, 9.38], [7.34, 8.9, 10.47], [10.2, 9.86, 0.02], [1.49, 6.05, 6.65], [8.01, 1.11, 10.46], [8.33, 9.41, 5.4], [7.9, 5.1, 10.68], [3.98, 5.58, 5.98], [0.47, 8.03, 8.98], [7.09, 10.27, 2.62], [10.23, 2.84, 9.42], [10.28, 9.93, 2.84], [1.63, 1.15, 10.12], [10.31, 0.47, 5.14], [5.65, 9.45, 6.03], [7.61, 4.39, 7.8], [9.37, 3.38, 4.53], [2.85, 9.45, 9.74], [4.11, 2.52, 10.33], [1.79, 9.91, 4.66], [4.76, 7.77, 0.18], [5.13, 3.82, 7.82], [5.2, 8.37, 3.35], [5.16, 4.88, 10.7], [0.84, 2.84, 6.5], [3.08, 9.92, 1.73], [6.36, 3.84, 5.53], [5.84, 1.08, 8.04], [7.51, 5.06, 3.29], [3.35, 2.64, 5.36], [8.6, 2.09, 7.33], [10.21, 7.28, 3.86], [10.44, 4.99, 2.32], [5.4, 9.38, 8.56], [9.66, 5.41, 6.15]], "Sn": [[6.0, 6.46, 3.53], [3.88, 4.28, 9.34], [10.19, 1.05, 10.3], [10.54, 6.76, 7.39], [9.17, 8.51, 9.7], [10.29, 5.25, 4.26], [7.42, 3.12, 3.95], [3.39, 9.38, 3.63], [8.97, 4.34, 9.24], [10.45, 9.11, 4.65], [10.13, 1.23, 3.16], [6.67, 2.57, 7.09], [2.4, 4.25, 6.18], [3.36, 0.77, 0.34], [2.37, 5.91, 2.71], [5.84, 5.39, 6.76], [6.67, 10.65, 9.49], [6.55, 10.31, 4.51], [4.15, 7.86, 8.94], [1.52, 9.62, 8.14]], "Zn": [[1.44, 2.92, 1.89], [9.73, 3.37, 6.45], [6.3, 6.37, 10.62], [2.83, 7.2, 5.87], [10.69, 8.58, 1.55], [6.99, 1.2, 1.49], [1.12, 6.39, 10.2], [1.4, 2.14, 8.39], [4.21, 2.02, 3.78], [4.44, 10.51, 7.17], [2.91, 8.36, 0.64]]}}, "density": {"method": "The volume that VASP's r²SCAN+rVV10 gave after the learned potential's quench.", "known_error": "It was 4% from the measured density (root mean square) in 45 oxide glasses and dense films.", "g_per_cm3": 6.36}, "thermal_conductivity": {"method": "Calculated by the harmonic theory of Allen and Feldman, in r²SCAN+rVV10 without spin, by our plane-wave PAW DFT code. That relaxed the cell's atoms again at its volume, to 0.003 eV/Å, and found its force constants by perturbation theory, at 500 eV and Γ. They were interpolated to 4×4×4 wavevectors, with the long-ranged forces of the Born charges. A mode's diffusivity sums its couplings to the others by the heat flux, and we gave that sum's delta function a Gaussian's standard deviation of 1 meV, which is four spacings of the lower half of the modes. The modes have Bose–Einstein statistics, and the structure is frozen at every temperature. Anharmonicity, the long free paths of sound waves, any electrons' heat and a film's interfaces are left out.", "known_error": "It usually reads low, and it failed its check on films. For about 55 bulk oxide glasses at room temperature, it gave a median 0.8 of the measured value, and 0.65 to 1.1 for eight in ten. About a quarter of those were measured as diffusivities, which we multiplied by our own heat capacities. For 19 oxide and nitride films the median was 0.8 too, but that range was 0.5 to 1.6, and it predicted the changes between one laboratory's films no better than assuming none. In–Zn and In–Ga–Zn oxides read 0.45 to 0.75, and no oxide of Hf or Zr could be checked. Other temperatures are nearly unchecked, and the cold values can be much lower still, as Si₃N₄'s was at 100 K.", "at_300_k_w_per_m_k": 0.789, "along_x_y_and_z_at_300_k_w_per_m_k": [0.733, 0.835, 0.798], "by_temperature_w_per_m_k": {"100 K": 0.44, "150 K": 0.579, "200 K": 0.675, "250 K": 0.742, "300 K": 0.789, "400 K": 0.846, "500 K": 0.878, "600 K": 0.897}}, "dielectric_response": {"method": "Perturbation theory in r²SCAN+rVV10 by our DFT code, on a shifted 2×2×2 mesh, with the ions' part from the harmonic modes at Γ. One soft mode can dominate that part in a cell.", "known_error": "These weren't themselves checked against measurements. In 356 oxide cells both constants were a median 2% above those of a method in VASP, whose static constant erred by about 25% against measured oxides. That one was 1.6 to 1.8 times too high for five of nine films with much La or Zr, and only 0.4 to 0.6 of the four highest measured constants, those of Nb₂O₅, SrTa₂O₆, LaLuO₃ and a bismuth borate.", "electronic_dielectric_constant": 4.31, "static_dielectric_constant": 15.2, "mean_born_charges_e": {"In": 3.29, "O": -2.08, "Sn": 4.04, "Zn": 2.22}}, "run_times": ["r²SCAN+rVV10 relaxation, perturbation theory with a field and Allen–Feldman sums in our DFT code (97 atoms): 644 s on 16 vCPUs (AMD EPYC)."]}